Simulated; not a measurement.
{"formula": "Ba2InGa3Ge4", "space_group": "P-4m2", "property": "Bader charges", "method": {"name": "r²SCAN, with Bader's analysis of the density", "program": "our DFT code", "known_error": "In our tests on over 100 crystals, our DFT code's and VASP's mean charges of an element differed by 0.01 e in the median, and by about 0.3 e at most, in perchlorates, where our DFT code's match a calculation with all the electrons."}, "notes": ["Sites are numbered by element in the order of the structure's list, and are given only where an element's atoms differ by 0.05 e or more.", "A Bader charge is not an oxidation state: in a salt it's usually smaller, and in an alloy it also counts how the atoms share the space.", "Our own script averages the atoms' charges, and gives any maximum of the density on a bond between two like atoms of a non-metal or metalloid to those atoms.", "Electrons between the atoms, as in an electride, count as an atom's unless the density has a maximum there."], "structure": {"cell": {"a": 4.878, "c": 10.1}, "sites": [["Ba", "2g", 0, 0.5, 0.2603], ["In", "1a", 0, 0, 0], ["Ga", "1b", 0.5, 0.5, 0], ["Ga", "2g", 0, 0.5, 0.6112], ["Ge", "1c", 0.5, 0.5, 0.5], ["Ge", "1d", 0, 0, 0.5], ["Ge", "2g", 0, 0.5, 0.868]], "relaxed_in": "r²SCAN", "starting_structure": "a calculated one from the Alexandria database"}, "values": {"mean_charges_e": {"Ba": 1.27, "In": 0.13, "Ga": 0.02, "Ge": -0.69}, "charges_of_unlike_sites_e": {"Ga1": -0.05, "Ga2": 0.06, "Ge1": -0.63, "Ge2": -0.63, "Ge3": -0.75}, "mean_basin_volumes_Å3": {"Ba": 26.6, "In": 24.0, "Ga": 20.1, "Ge": 25.7}}, "ground_state": {"method": "r²SCAN", "program": "our DFT code", "energy_above_hull_meV_per_atom": 89, "magnetic_order": "none"}, "run_times": {"this_property": ["Our DFT code, r²SCAN single point with Bader charges (10 atoms, 384 k-points): 37 s on 4 vCPUs (AMD EPYC)."]}}